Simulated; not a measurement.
{"formula": "YMg2Ag2Sn2", "space_group": "R-3m", "property": "orbital make-up of the electronic states", "method": {"name": "r²SCAN, with Löwdin's projections of the states", "program": "our DFT code", "known_error": "In our tests on 61 crystals, our DFT code and VASP agreed within 0.05 eV on a centre and 1 point on a share nine times in ten, but another choice of orbitals often changes a share by 10 to 60% of itself, and typically moves a centre by 0.1 eV, or by 0.3 for an early metal's d and 0.7 for a metal's p."}, "notes": ["Our DFT code projects the states on free atoms' orbitals, made orthogonal by Löwdin's method, and our own script averages over energy, so counts and shares are approximate.", "A shell's centre is the mean energy of the middle 80% of its filled states, over all its element's atoms, and its marks are the means around their 10% and 90% points. Its count includes its share of the bonds, so a formally empty shell has one too.", "Energies are from the Fermi level, and states are counted down to −12 eV, or −17 for Y 4d, Sn 5s and Sn 5p. A shell may have gaps between its marks, so its centre is a mean and needn't be a level. Weight in a distant band can pull a mark far out, and the centre too.", "Densities of states are of both spins, and are converged to about 5%, except beside narrow peaks and in dips. Those at the Fermi level are averaged over about 0.1 eV, so beside a steep edge they take in its tail.", "The rest of the states lies in shells that aren't named, such as most elements' outer s, or in no orbital, as between the atoms. Most metals' empty p shells aren't projected on, so their neighbours' counts and shares take in part of that weight.", "The d shell of Y is wide enough to take in part of the neighbours' states, so its weight in the filled states and at the Fermi level can be too high.", "These states are calculated without spin–orbit coupling, which would split Sn 5p."], "values": {"filled_shells": {"Y 4d": {"electrons_per_atom": 2.2, "centre_eV": -2.27, "lower_mark_eV": -6.7, "upper_mark_eV": -0.4}, "Ag 4d": {"electrons_per_atom": 9.8, "centre_eV": -5.6, "lower_mark_eV": -6.2, "upper_mark_eV": -4.6}, "Sn 5s": {"electrons_per_atom": 1.5, "centre_eV": -7.82, "lower_mark_eV": -9.1, "upper_mark_eV": -3.8}, "Sn 5p": {"electrons_per_atom": 3.6, "centre_eV": -2.69, "lower_mark_eV": -5.7, "upper_mark_eV": -0.9}}, "states_at_the_fermi_level_per_eV_per_atom": 0.27, "mean_states_per_eV_per_atom_in_ranges_from_the_fermi_level": {"−1.5 to 0 eV": 0.33, "−0.3 to 0 eV": 0.24, "0 to 0.3 eV": 0.23, "0 to 1.5 eV": 0.29}, "shares_at_the_fermi_level_percent": {"Y 4d": 37, "Sn 5p": 31, "Ag 4d": 3, "Sn 5s": 2, "the rest": 27}, "states_at_the_fermi_level_per_eV_per_atom_of_its_element": {"Y 4d": 0.68, "Ag 4d": 0.029, "Sn 5s": 0.017, "Sn 5p": 0.29}}, "structure": {"cell": {"a": 4.625, "c": 24.924}, "sites": [["Y", "3a", 0, 0, 0], ["Mg", "6c", 0, 0, 0.1384], ["Ag", "6c", 0, 0, 0.4411], ["Sn", "6c", 0, 0, 0.2641]], "relaxed_in": "r²SCAN", "starting_structure": "a calculated one from the Alexandria database"}, "ground_state": {"method": "r²SCAN", "program": "our DFT code", "energy_above_hull_meV_per_atom": 44, "magnetic_order": "none"}, "notes_on_the_results": {"notes": ["Within 1.5 eV of the Fermi level the density of states, per eV and atom and averaged over about 0.1 eV, is highest (0.55) at +1.25 eV. Within 1.5 eV of the Fermi level it is lowest (0.19) at +0.35 eV."]}, "run_times": {"this_property": ["Our DFT code, r²SCAN single point with density of states (7 atoms, 9×9×9 k-mesh, 17×17×17 k-mesh for the density of states): 25 s on 16 vCPUs (AMD EPYC)."]}}